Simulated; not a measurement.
{"formula": "FeZrSbO6", "space_group": "P312", "property": "infrared spectrum", "method": {"name": "r²SCAN+U (U = 2.5 eV on Fe), from the harmonic vibrations at Γ and the Born charges, with those charges from Berry phases, and with the electronic permittivity in HSE06", "program": "dft", "known_error": "In our tests of r²SCAN on 200 measured infrared and Raman lines of 41 crystals, half of the frequencies were within 1.6% and nine in ten within 7%, soft ones worst, but no intensity was compared with a measurement; none of those tests was on a magnet."}, "notes": ["In our tests HSE06's electronic permittivity was 5% below the measured one in MnO, and 7 to 25% below PBEsol+U's in four oxides.", "By symmetry, the optical modes are 3A1, seen in Raman spectra alone; 5A2, seen in infrared spectra alone; and 8E, seen in both Raman and infrared spectra.", "Only a few kinds of bond are examined in naming a mode's motion, so it may also stretch others.", "The lines are at their harmonic, transverse frequencies. Stability away from Γ wasn't calculated. Intensities are areas, averaged over directions and for a mole of the formula as it's written. A relative one has the largest as 100, and is null where symmetry forbids the line. Brackets give the direction of the field that is absorbed. Only the main shares of the kinetic energy are given.", "The values leave out spin–orbit coupling.", "The remaining notes are on the crystal's structure and ground state.", "In our tests on oxides, the gap in r²SCAN with a U missed measured ones by 0.5 eV on average, and was about as often too wide as too narrow.", "r²SCAN+U can choose the wrong magnetic order, or give one to a crystal that really has none."], "structure": {"cell": {"a": 5.119, "c": 4.589}, "sites": [["Fe", "1a", 0, 0, 0], ["Zr", "1d", "1/3", "2/3", 0.5], ["Sb", "1e", "2/3", "1/3", 0], ["O", "6l", 0.3395, 0.011, 0.2357]], "relaxed_in": "r²SCAN+U (U = 2.5 eV on Fe)", "starting_structure": "a calculated one, made by putting other elements into a structure from the Materials Project or the Crystallography Open Database and relaxing it with the learned potential PET-OMat"}, "values": {"infrared_active_lines": 13, "strongest_line_cm-1": 301, "its_intensity_km_per_mol": 2322, "total_intensity_km_per_mol": 10512, "highest_polar_longitudinal_frequency_cm-1": 754, "lines": [{"frequency_cm-1": 130, "symmetry": "A2 (∥ c)", "relative_intensity": 2, "raman_active": false, "kinetic_energy": "Fe 57%, Sb 37%"}, {"frequency_cm-1": 202, "symmetry": "A2 (∥ c)", "relative_intensity": 40, "raman_active": false, "kinetic_energy": "Zr 55%, O 43%"}, {"frequency_cm-1": 218, "symmetry": "E (⊥ c)", "relative_intensity": 52, "raman_active": true, "kinetic_energy": "Zr 73%"}, {"frequency_cm-1": 275, "symmetry": "E (⊥ c)", "relative_intensity": 2, "raman_active": true, "kinetic_energy": "O 62%, Fe 32%"}, {"frequency_cm-1": 301, "symmetry": "E (⊥ c)", "relative_intensity": 100, "raman_active": true, "kinetic_energy": "O 74%"}, {"frequency_cm-1": 334, "symmetry": "A2 (∥ c)", "relative_intensity": 11, "raman_active": false, "kinetic_energy": "O 73%"}, {"frequency_cm-1": 339, "symmetry": "E (⊥ c)", "relative_intensity": 2, "raman_active": true, "kinetic_energy": "Fe 38%, O 38%, Sb 24%"}, {"frequency_cm-1": 386, "symmetry": "A2 (∥ c)", "relative_intensity": 58, "raman_active": false, "kinetic_energy": "O 63%, Fe 20%", "motion": "stretches Fe–O"}, {"frequency_cm-1": 414, "symmetry": "E (⊥ c)", "relative_intensity": 67, "raman_active": true, "kinetic_energy": "O 96%", "motion": "stretches Fe–O"}, {"frequency_cm-1": 424, "symmetry": "A1", "relative_intensity": null, "raman_active": true, "kinetic_energy": "O 100%"}, {"frequency_cm-1": 451, "symmetry": "E (⊥ c)", "relative_intensity": 46, "raman_active": true, "kinetic_energy": "O 94%", "motion": "stretches Fe–O"}, {"frequency_cm-1": 529, "symmetry": "E (⊥ c)", "relative_intensity": 16, "raman_active": true, "kinetic_energy": "O 100%", "motion": "stretches Sb–O"}, {"frequency_cm-1": 546, "symmetry": "A2 (∥ c)", "relative_intensity": 37, "raman_active": false, "kinetic_energy": "O 91%", "motion": "stretches Sb–O"}, {"frequency_cm-1": 578, "symmetry": "A1", "relative_intensity": null, "raman_active": true, "kinetic_energy": "O 100%", "motion": "stretches Fe–O"}, {"frequency_cm-1": 628, "symmetry": "E (⊥ c)", "relative_intensity": 19, "raman_active": true, "kinetic_energy": "O 96%", "motion": "stretches Sb–O"}, {"frequency_cm-1": 738, "symmetry": "A1", "relative_intensity": null, "raman_active": true, "kinetic_energy": "O 100%", "motion": "stretches Sb–O"}]}, "ground_state": {"method": "r²SCAN+U", "program": "dft", "energy_above_hull_meV_per_atom": 53, "magnetic_order": "antiferromagnetic"}, "notes_on_the_results": {"notes": ["The Born charges, as means over directions and each element's atoms, are 3.80 for Fe, 6.09 for Zr, 5.03 for Sb and −2.49 for O. A line's dipole needn't follow from the mean Born charges, since their principal values run from −3.81 to −1.30 for O."]}, "run_times": {"this_property": ["r²SCAN+U finite-difference Γ-point phonons with their ground state (18 atoms, 75 k-points, spin-polarised): 6.5 min on 16 vCPUs (Intel Xeon).", "r²SCAN+U single point with Berry-phase polarisation (18 atoms, 144 k-points, spin-polarised): 48 s on 4 vCPUs (Intel Xeon).", "r²SCAN+U single point with Berry-phase polarisation, 9 runs (18 atoms, 144 k-points, spin-polarised): 17 to 54 s each on 16 vCPUs, summing to 6.2 min.", "HSE06 single point (18 atoms, 32 k-points, spin-polarised): 28 s on 16 vCPUs (AMD EPYC).", "HSE06 DFPT permittivity and Born charges with their ground state (18 atoms, 32 k-points, further k-points of its own for the field's response, spin-polarised): 4.3 min on 32 vCPUs (Intel Xeon).", "Together these used 5.8 vCPU-hours."]}}